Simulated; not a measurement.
{"formula": "NaBiP4O12", "space_group": "P2_1/c", "property": "band gap", "method": {"name": "HSE06, without phonons or spin–orbit coupling, but for the values that name the coupling", "program": "dft", "known_error": "In our tests on 56 compounds of Tl, Pb or Bi, HSE06 without spin–orbit coupling missed the measured gap by 0.5 eV on average, and was usually too wide."}, "notes": ["The change that spin–orbit coupling makes to the gap is from HSE06 made self-consistent with it.", "HSE06's band edges weren't searched for again with the coupling, so its gap with that may really be narrower.", "In our tests on 16 gaps under 4 eV, HSE06 with the coupling was 0.2 eV narrower than measured on average, and it can be 1 eV narrower in an ionic crystal.", "Coordinates of k are in the reciprocal axes of the conventional cell."], "caution": "The crystal's structure or ground state is in some doubt; see the notes after the results.", "structure": {"cell": {"a": 7.198, "b": 13.114, "c": 12.194, "beta": 125.76}, "sites": [["Na", "4e", 0.0656, 0.2209, 0.0637], ["Bi", "4e", 0.4634, 0.2171, 0.976], ["P", "4e", 0.0073, 0.6014, 0.2595], ["P", "4e", 0.1156, 0.6142, 0.7363], ["P", "4e", 0.3418, 0.6299, 0.1961], ["P", "4e", 0.4253, 0.0883, 0.6978], ["O", "4e", 0.0741, 0.5127, 0.7895], ["O", "4e", 0.0905, 0.1452, 0.8989], ["O", "4e", 0.0978, 0.6267, 0.171], ["O", "4e", 0.192, 0.6066, 0.4081], ["O", "4e", 0.2001, 0.1655, 0.2898], ["O", "4e", 0.2122, 0.689, 0.8486], ["O", "4e", 0.302, 0.5797, 0.7122], ["O", "4e", 0.3186, 0.7134, 0.1055], ["O", "4e", 0.336, 0.1601, 0.5825], ["O", "4e", 0.3483, 0.524, 0.1334], ["O", "4e", 0.3577, 0.1057, 0.791], ["O", "4e", 0.4712, 0.1337, 0.1565]], "relaxed_in": "r²SCAN", "starting_structure": "a calculated one from the Materials Project"}, "values": {"band_gap_eV": 6.27, "gap_type": "indirect, but nearly direct", "valence_top_at": "zone-boundary point k = (0.5, 0, 0)", "conduction_bottom_at": "Γ", "least_direct_gap_eV": 6.3, "least_direct_gap_at": "Γ", "band_gap_with_spin_orbit_eV": 5.36, "least_direct_gap_with_spin_orbit_eV": 5.38}, "ground_state": {"method": "r²SCAN", "program": "dft", "energy_above_hull_meV_per_atom": 0, "band_gap_eV": 5.35, "band_gap_with_spin_orbit_eV": 4.45, "magnetic_order": "none"}, "notes_on_the_results": {"notes": ["The remaining notes are on the crystal's structure and ground state.", "The ground state's band edges weren't searched for again with spin–orbit coupling, so its gap with that may be too wide."]}, "run_times": {"this_property": ["HSE06 single point with band energies, 2 runs (72 atoms): 25 s (4 k-points, bands at 1 k-point) and 51 s (6 k-points, bands at 6 k-points) on 32 vCPUs (AMD EPYC).", "HSE06+SOC single point with band energies (72 atoms, 4 k-points, bands at 1 k-point): 2.8 min on 32 vCPUs (AMD EPYC).", "Together these used 2.2 vCPU-hours."]}}